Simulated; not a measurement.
{"formula": "KTlMo2O8", "space_group": "P-3m1", "property": "electric field gradients and quadrupole couplings", "method": {"name": "r²SCAN", "program": "dft", "known_error": "In our tests on 74 crystals, 83 quadrupole couplings of various elements lay typically 10% from the measured ones, and within 25% four times in five, though small ones can be far off."}, "notes": ["The gradients are for atoms at rest. Vzz is the tensor's principal value of largest size. A coupling is the size of eQVzz/h, for the isotope's tabulated quadrupole moment Q (Stone, IAEA, INDC(NDS)-0833, 2021). A site's number counts its element's sites in the structure's order.", "Spin–orbit coupling is left out, which can move the gradients at and beside Tl. In our tests it moved some heavy elements' by next to nothing, and Bi's in Bi₂Se₃ by over half.", "We haven't compared a gradient at Tl with measurement, so the known error doesn't cover it.", "The remaining notes are on the crystal's structure and ground state.", "In a wide-gap oxide of Ti, V, Nb, Ta, Mo or W, the gap in r²SCAN is typically 0 to 15% below the measured edge of absorption, by our tests."], "caution": "The crystal's structure or ground state is in some doubt; see the notes after the results.", "structure": {"cell": {"a": 5.906, "c": 7.318}, "sites": [["K", "1a", 0, 0, 0], ["Tl", "1b", 0, 0, 0.5], ["Mo", "2d", "1/3", "2/3", 0.2335], ["O", "2d", "1/3", "2/3", -0.0012], ["O", "6i", 0.1679, 0.8321, 0.309]], "relaxed_in": "r²SCAN", "starting_structure": "a calculated one from the Alexandria database"}, "values": {"sites": {"K": {"Vzz_1e21_V_per_m2": -2.46, "asymmetry": 0.0, "Vzz_axis": "along c", "isotope": "39K", "quadrupole_coupling_size_MHz": 3.59, "highest_NQR_line_MHz": 1.79}, "Tl": {"Vzz_1e21_V_per_m2": -7.64, "asymmetry": 0.0}, "Mo": {"Vzz_1e21_V_per_m2": 1.28, "asymmetry": 0.0, "isotope": "95Mo", "quadrupole_coupling_size_MHz": 0.682, "highest_NQR_line_MHz": 0.205}, "O1": {"Vzz_1e21_V_per_m2": 0.92, "asymmetry": 0.0, "isotope": "17O", "quadrupole_coupling_size_MHz": 0.569, "highest_NQR_line_MHz": 0.171}, "O2": {"Vzz_1e21_V_per_m2": 6.2, "asymmetry": 0.19, "isotope": "17O", "quadrupole_coupling_size_MHz": 3.84, "highest_NQR_line_MHz": 1.14}}}, "ground_state": {"method": "r²SCAN", "program": "dft", "energy_above_hull_meV_per_atom": 22, "magnetic_order": "none"}, "notes_on_the_results": {"notes": ["The remaining notes are on the crystal's structure and ground state.", "Another structure of this formula, one built by analogy with a form of KLaMo₂O₈, in space group C2/c, lies 22 meV per atom below the crystal."]}, "run_times": {"this_property": ["r²SCAN single point with electric field gradients (12 atoms, 240 k-points): 13 s on 4 vCPUs (AMD EPYC)."]}}